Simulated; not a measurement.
{"formula": "Co6Al5Si", "space_group": "Cmmm", "property": "electric field gradients and quadrupole couplings", "method": {"name": "r²SCAN", "program": "dft", "known_error": "In our tests on 74 crystals, none a known magnet or with a U, 83 quadrupole couplings lay typically 10% from the measured ones, but small ones can be far off, and in four salts with nearly degenerate d orbitals Fe's Mössbauer splittings were mostly 1.6 to 3 times too large."}, "notes": ["The gradients are for atoms at rest. Vzz is the tensor's principal value of largest size. A coupling is the size of eQVzz/h, for the isotope's tabulated quadrupole moment Q (Stone, IAEA, INDC(NDS)-0833, 2021). A site's number counts its element's sites in the structure's order.", "The gradients are those of the magnetic state, whose order, uneven filling of the orbitals or slight distortion can give a site a gradient or an asymmetry that the structure's symmetry forbids. Where it makes a site's atoms differ, the largest is given. An NQR line leaves out the hyperfine field of that order, which would split it.", "The remaining notes are on the crystal's structure and ground state.", "r²SCAN can give a metal moments that are too large, or that the real one lacks, and can choose the wrong order."], "caution": "Some of these results are doubtful; see the notes after them.", "structure": {"cell": {"a": 4.016, "b": 12.056, "c": 5.549}, "sites": [["Co", "4k", 0, 0, 0.2591], ["Co", "8n", 0, 0.3372, 0.2541], ["Al", "2b", 0.5, 0, 0], ["Al", "4i", 0, 0.1672, 0], ["Al", "4j", 0, 0.169, 0.5], ["Si", "2c", 0.5, 0, 0.5]], "relaxed_in": "r²SCAN", "starting_structure": "a calculated one from the Alexandria database"}, "values": {"sites": {"Co1": {"Vzz_1e21_V_per_m2": 1.14, "asymmetry": 0.26, "isotope": "59Co", "quadrupole_coupling_size_MHz": 11.6, "highest_NQR_line_MHz": 2.47}, "Co2": {"Vzz_1e21_V_per_m2": -1.61, "asymmetry": 0.62, "isotope": "59Co", "quadrupole_coupling_size_MHz": 16.4, "highest_NQR_line_MHz": 3.37}, "Al1": {"Vzz_1e21_V_per_m2": 0.99, "asymmetry": 0.82, "Vzz_axis": "along c", "isotope": "27Al", "quadrupole_coupling_size_MHz": 3.49, "highest_NQR_line_MHz": 0.952}, "Al2": {"Vzz_1e21_V_per_m2": -0.23, "asymmetry": 0.36, "Vzz_axis": "along a", "isotope": "27Al", "quadrupole_coupling_size_MHz": 0.824, "highest_NQR_line_MHz": 0.241}, "Al3": {"Vzz_1e21_V_per_m2": -0.21, "asymmetry": 0.78, "Vzz_axis": "along c", "isotope": "27Al", "quadrupole_coupling_size_MHz": 0.732, "highest_NQR_line_MHz": 0.201}, "Si": {"Vzz_1e21_V_per_m2": -0.34, "asymmetry": 0.37}}}, "ground_state": {"method": "r²SCAN", "program": "dft", "energy_above_hull_meV_per_atom": 0, "magnetic_order": "antiferromagnetic"}, "notes_on_the_results": {"notes": ["By Löwdin's projections, Al1's p orbital along the axis of Vzz holds 0.76 electrons, and the two across it 0.83 each on average; Al2's p orbital along the axis of Vzz holds 0.81 electrons, and the two across it 0.80 each on average; Al3's p orbital along the axis of Vzz holds 0.81 electrons, and the two across it 0.80 each on average. These counts move charge from anions to cations, so they compare only between sites with like neighbours, and to about 0.03 electron. In our tests an imbalance of under 0.2 electron followed the gradient poorly.", "At Co1, Co2 and Si, a coarser mesh of k-points may change the gradient by up to a quarter, or by 0.04 × 10²¹ V/m² where it is small.", "Where the asymmetry is near 1, Vzz's sign and axis say little."]}, "run_times": {"this_property": ["r²SCAN single point with electric field gradients, 2 runs (12 atoms, spin-polarised): 58 s (648 k-points) and 99 s (1,440 k-points) on 16 vCPUs (AMD EPYC).", "r²SCAN single point (12 atoms, 648 k-points, spin-polarised): 69 s on 16 vCPUs (AMD EPYC).", "Together these used 60 vCPU-minutes."]}}